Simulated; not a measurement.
{"formula": "WMoNi14", "space_group": "P4/mmm", "property": "plasma frequency and Fermi velocity", "method": {"name": "r²SCAN", "program": "The DFT code and BoltzTraP2 26.3.1", "known_error": "In our tests on 28 metals, its plasma frequencies missed the measured ones by 13% in the median and were mostly too high, most of all in the magnets Fe and FeSn, at 1.7 and 2.6 times the measured."}, "notes": ["BoltzTraP2 interpolated the bands from 1869 irreducible k-points. The sums over the Fermi surface are at 300 K, without spin–orbit coupling. The plasma frequency is Drude's, unscreened. All electrons are taken to have one mean free path λ, which isn't calculated. Correlations that make electrons heavier are left out.", "These are the figures of the magnetic order that is given, and can change much with that order.", "The remaining notes are on the crystal's structure and ground state.", "r²SCAN can give a metal moments that are too large, or that the real one lacks, and can choose the wrong order."], "caution": "The crystal's structure or ground state is in some doubt; see the notes after the results.", "structure": {"cell": {"a": 5.039, "c": 6.96}, "sites": [["W", "1a", 0, 0, 0], ["Mo", "1c", 0.5, 0.5, 0], ["Ni", "1b", 0, 0, 0.5], ["Ni", "1d", 0.5, 0.5, 0.5], ["Ni", "2e", 0, 0.5, 0.5], ["Ni", "2f", 0, 0.5, 0], ["Ni", "8r", 0.2499, 0.2499, 0.2532]], "relaxed_in": "r²SCAN", "starting_structure": "a calculated one from the Alexandria database"}, "values": {"plasma_frequency_eV": 2.54, "rms_fermi_velocity_1e5_m_per_s": 1.83, "resistivity_times_mean_free_path_1e-16_ohm_m2": 17.2, "lowest_plasma_frequency_eV": 1.87, "highest_plasma_frequency_eV": 2.82, "resistivity_times_mean_free_path_along_best_axis_1e-16_ohm_m2": 14.6, "resistivity_times_mean_free_path_along_worst_axis_1e-16_ohm_m2": 26.3, "spin_polarisation_of_current_percent": 2}, "ground_state": {"method": "r²SCAN", "program": "dft", "energy_above_hull_meV_per_atom": 43, "magnetic_order": "ferromagnetic", "kind_of_order_is_decided_in_this_method": false}, "notes_on_the_results": {"notes": ["The plasma frequency is 2.82 eV in the ab plane and 1.87 along c, with a root mean square of 2.54.", "The resistivity times λ is 14.6 × 10⁻¹⁶ Ω m² in the ab plane and 26.3 along c, with a harmonic mean of 17.2.", "The mean plasma frequency is 1.81 eV for the majority spin and 1.78 eV for the minority spin, which add in squares. In these sums the two spins have 0.13 and 0.69 states per eV and atom, with root-mean-square velocities of 3.33 and 1.39 × 10⁵ m/s. With one relaxation time, the current's spin polarisation is 2%, in favour of the majority spin.", "The remaining notes are on the crystal's structure and ground state.", "The magnetic order is undecided, since the lowest states are too close to rank with confidence."]}, "run_times": {"this_property": ["r²SCAN single point with band energies, 22 runs (16 atoms, 1,200 k-points, spin-polarised): from 30 s (bands at 54 k-points) to 2.2 min (bands at 233 k-points) on 16 vCPUs, summing to 29 min.", "BoltzTraP2, band interpolation and Boltzmann transport, 5 runs (16 atoms, 29 bands): from 5 s (54 irreducible k-points) to 35 s (1,869 irreducible k-points) on 4 vCPUs (AMD EPYC), summing to 61 s.", "Together these used 7.9 vCPU-hours."]}}